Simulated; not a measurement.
{"formula": "Al5C3N", "space_group": "P6_3mc", "property": "point defect", "of": {"defect": "N on Al's site", "site": ["Al", "2b", "1/3", "2/3", 0.8946]}, "method": {"name": "r²SCAN supercell at one k-point, searched from several starting structures in PBEsol, corrected for its size, and set against HSE06's band edges", "program": "VASP 6.6.1, with our DFT code for the band edges and the permittivity, and pydefect 0.10.1 for the correction", "known_error": "This sort of defect wasn't checked systematically, but donors' levels deeper than 0.1 eV were 0.4 eV from measured ones on average, and anion vacancies' 0.6 eV; formation energies were 0.5 eV off for Schottky and Frenkel pairs, nearly all in halides, and a like calculation of neutral oxygen vacancies was 0.8 eV off."}, "notes": ["Aligned by the mean electrostatic potential, HSE06's valence-band top lies 0.52 eV below r²SCAN's, and its conduction-band bottom 0.04 eV below r²SCAN's, whose gap is 1.14 eV with the supercell's settings. Unless it is said below, a deep level stays put while those edges move, so its depth changes by that edge's shift.", "The remaining notes are on the crystal's structure and ground state.", "A real form can lie above another if it is made at high pressure or temperature. DFT can also misrank two forms, as r²SCAN puts rutile above anatase, and hcp Co above bcc.", "The gap in r²SCAN is typically 20 to 30% too narrow, by our tests."], "caution": "Some of these results are doubtful; see the notes after them.", "structure": {"cell": {"a": 3.289, "c": 21.682}, "sites": [["Al", "2a", 0, 0, 0], ["Al", "2a", 0, 0, 0.1883], ["Al", "2b", "1/3", "2/3", 0.0846], ["Al", "2b", "1/3", "2/3", 0.3028], ["Al", "2b", "1/3", "2/3", 0.8946], ["C", "2a", 0, 0, 0.0985], ["C", "2a", 0, 0, 0.3455], ["C", "2b", "1/3", "2/3", 0.9817], ["N", "2b", "1/3", "2/3", 0.218]], "relaxed_in": "r²SCAN", "starting_structure": "a measured one from the Crystallography Open Database"}, "values": {"host_band_gap_eV": 1.63, "stable_charges": [0, -1, -2], "further_charges_may_be_stable": true, "transition_levels": [{"charges": "0/-1", "above_valence_band_eV": 1.46, "below_conduction_band_eV": 0.17}, {"charges": "-1/-2", "above_valence_band_eV": 1.55, "below_conduction_band_eV": 0.08}], "formation_energy_with_fermi_level_at_valence_band_top_eV": {"0": 5.08, "-1": 6.54, "-2": 8.09}, "formation_energy_with_fermi_level_in_mid_gap_eV": 5.08, "growth_for_these_energies": {"favours_the_defect": "most", "chemical_potentials_from_elements_at_0_K_eV": {"N": -2.88, "Al": -0.39}, "in_equilibrium_with": ["the phases into which the crystal would decompose, in its place", "elemental C", "solid AlN from the Materials Project"]}, "opposite_growth": {"chemical_potentials_from_elements_at_0_K_eV": {"N": -3.26, "Al": 0.0}, "in_equilibrium_with": ["the phases into which the crystal would decompose, in its place", "elemental Al", "solid Al₄C₃ from the Materials Project"], "adds_to_formation_energy_eV": 0.77}, "unpaired_electrons": {"0": 0, "-1": 1, "-2": 2}, "capture_of_a_carrier": {"charge_before": -1, "captures": "hole", "zero_phonon_line_eV": 1.45, "relaxation_energy_eV": 0.79, "mean_phonon_energy_meV": 71, "huang_rhys_factor": null, "classical_barrier_to_nonradiative_capture_eV": 0.14, "emission_peak_if_radiative_eV": 0.66, "emission_width_at_300_K_eV": 0.6}}, "ground_state": {"method": "r²SCAN", "program": "our DFT code", "energy_above_hull_meV_per_atom": 55, "magnetic_order": "none"}, "notes_on_the_results": {"notes": ["Charges from +2 to −2 were calculated, in a supercell of 126 atoms whose images lie 8.7 Å apart. There, at one mean-value k-point, away from Γ, VASP relaxed 20 defect structures with PBEsol, and then, with r²SCAN, the best at each charge that the defect held. A relaxation stops, often at its first step in the second functional, once it is predicted to gain under 4 meV more in the first or 8 meV in the second, and that gain is counted. One that runs out of steps may have up to 50 meV left. The size correction (after Kumagai and Oba) uses a static permittivity of 13.8 to 14.4 by axis. Of three sites it is on the one that is lowest at a charge of +2, by 0.28 and 2.78 eV in PBEsol. Its other charges were started only there, and on another site its levels may differ. Of the five sites that Al has, only three were calculated.", "At a charge of 0, it has 1 C at 1.20 Å, where Al had 4 C at 1.89 to 2.18 Å (of which 3 C are now 2.86 to 3.56 Å away), and lies 1.3 Å off the site. At a charge of −1, with one unpaired electron and 61% of the atoms' spin on one N, it has 1 C at 1.26 Å, where Al had 4 C at 1.89 to 2.18 Å (of which 3 C are now 2.78 to 3.34 Å away), and lies 1.1 Å off the site. At a charge of −2, with two unpaired electrons and 60% of the atoms' spin on one N, it has 1 C at 1.34 Å, where Al had 4 C at 1.89 to 2.18 Å (of which 3 C are now 2.71 to 3.33 Å away), and lies 1.1 Å off the site.", "These energies put the crystal 55 meV per atom above its competing phases of other formulas, so it is taken as level with them, which narrows the chemical potentials' range or fixes them.", "At a charge of −1 the defect can capture a hole from the valence-band top, which frees 1.45 eV. The atoms then move, by 5.5 amu^½ Å in mass-weighted distance, and give 0.79 eV to phonons, so the emission peaks at 0.66 eV. Of that relaxation, 0.05 eV is the correction for the cell's size, mostly for the ions' polarisation beyond it. The motion and its forces are only those within the cell. By the forces that set off that motion, the phonons' mean energy is 71 meV, and so the Huang–Rhys factor is 11. That makes the band 0.56 eV wide at half its height in the cold, and 0.60 eV at 300 K. The two states' parabolas cross 0.14 eV up, which is the classical barrier to capture without light. Any error in HSE06's gap passes into these energies. Stiff modes rule the phonons' mean energy, and far softer ones the atoms' motion, so that Huang–Rhys factor can't be trusted. In our tests in GaN, this method's emission peaks were 0.15 to 0.9 eV too low.", "That near the conduction-band bottom, and at so high a charge, (−1/−2) may not lie in the gap at all, given the error of the correction for the cell's size.", "A separate search, for the crystal's doping limits, found this defect lower, with a formation energy at the valence-band top of 9.41 eV at a charge of −3 and 10.76 eV at −4, though perhaps on another site. So a stable charge or a level may be missing or wrong here. By a count of its electrons it could be a donor, but no run at a positive charge gave a state that is counted. r²SCAN's valence band lies above HSE06's, and may cover a donor level. So any level near that band may be wrong, and a positive charge may be stable.", "N₂ is taken as no richer than at 1000 K and 1 bar, and all else is at 0 K. No growth is in equilibrium with so unstable a crystal. Its own atoms' chemical potentials are on average 0.05 eV higher than those that are used, and one element's may be several times that, which would shift the formation energies, but not the levels.", "The charge −1 is stable by only 0.05 eV, which is within this method's error, so it may not be stable at all. Each charge's spin was chosen in PBEsol, at a k-point that splits degenerate levels, so a higher one may be the true one. Only the nearest neighbours are listed, so longer bonds may be left out.", "The remaining notes are on the crystal's structure and ground state.", "Another structure of this formula, one from the Materials Project in space group P6_3/mmc, lies 9 meV per atom below the crystal."]}, "run_times": {"this_property": ["Our DFT code, r²SCAN single point (18 atoms, 98 k-points): 10 s on 4 vCPUs (AMD EPYC).", "Our DFT code, HSE06 single point (18 atoms, 128 k-points): 36 s on 16 vCPUs (AMD EPYC).", "Our DFT code, r²SCAN single point with band energies (18 atoms, 162 k-points, bands at 4 k-points): 32 s on 4 vCPUs (Intel Xeon).", "Our DFT code, r²SCAN DFPT Γ-point phonons, permittivity and Born charges with their ground state (18 atoms, 128 k-points, further k-points of its own for the field's response): 39 s on 16 vCPUs (AMD EPYC).", "pydefect, finite-size charge corrections, 18 runs: 2 to 5 s each on 4 vCPUs, summing to 55 s.", "Its runs, timed or not, include those on the perfect crystal, and any on an element, but not those behind its hull of competing phases."]}}